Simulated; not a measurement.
{"formula": "C6H4F3N", "space_group": "P2_12_12_1", "property": "electric field gradients and quadrupole couplings", "method": {"name": "r²SCAN+rVV10", "program": "dft", "known_error": "In our tests on 74 crystals, 83 quadrupole couplings of various elements lay typically 10% from the measured ones, and within 25% four times in five, though small ones can be far off."}, "notes": ["The gradients are for atoms at rest. Vzz is the tensor's principal value of largest size. A coupling is the size of eQVzz/h, for the isotope's tabulated quadrupole moment Q (Stone, IAEA, INDC(NDS)-0833, 2021). A site's number counts its element's sites in the structure's order.", "Our tests had no ²H, and no ¹⁴N in a molecule. Where water or a CH₃, NH₃ or NH₄ group turns, a measured coupling is an average, and can be far smaller.", "The remaining notes are on the crystal's structure and ground state.", "In a crystal of molecules, the gap in r²SCAN+rVV10 was typically 35 to 45% narrower than by G₀W₀ in our tests."], "caution": "Some of these results are doubtful; see the notes after them.", "structure": {"cell": {"a": 3.754, "b": 6.045, "c": 24.662}, "sites": [["C", "4a", 0.0383, 0.2233, 0.1207], ["C", "4a", 0.1158, 0.1551, 0.6553], ["C", "4a", 0.1134, 0.0619, 0.0819], ["C", "4a", 0.1295, 0.2059, 0.1747], ["C", "4a", 0.2104, 0.124, 0.6018], ["C", "4a", 0.1981, -0.0147, 0.6908], ["H", "4a", -0.0238, 0.3025, 0.6682], ["H", "4a", 0.0064, 0.9437, 0.007], ["H", "4a", 0.064, 0.3356, 0.2032], ["H", "4a", 0.1662, 0.6961, 0.4812], ["N", "4a", 0.0331, 0.0872, 0.0275], ["F", "4a", 0.1379, 0.9045, 0.3966], ["F", "4a", 0.1285, 0.2824, 0.565], ["F", "4a", 0.1022, 0.006, 0.7434]], "relaxed_in": "r²SCAN+rVV10", "starting_structure": "a measured one from the Crystallography Open Database"}, "values": {"sites": {"C1": {"Vzz_1e21_V_per_m2": 4.31, "asymmetry": 0.68}, "C2": {"Vzz_1e21_V_per_m2": 1.34, "asymmetry": 0.24}, "C3": {"Vzz_1e21_V_per_m2": -1.68, "asymmetry": 0.33}, "C4": {"Vzz_1e21_V_per_m2": 1.36, "asymmetry": 0.22}, "C5": {"Vzz_1e21_V_per_m2": 4.61, "asymmetry": 0.61}, "C6": {"Vzz_1e21_V_per_m2": 4.28, "asymmetry": 0.81}, "H1": {"Vzz_1e21_V_per_m2": 2.92, "asymmetry": 0.07, "isotope": "2H", "quadrupole_coupling_size_MHz": 0.201, "highest_NQR_line_MHz": 0.155}, "H2": {"Vzz_1e21_V_per_m2": 3.72, "asymmetry": 0.16, "isotope": "2H", "quadrupole_coupling_size_MHz": 0.257, "highest_NQR_line_MHz": 0.203}, "H3": {"Vzz_1e21_V_per_m2": 2.91, "asymmetry": 0.08, "isotope": "2H", "quadrupole_coupling_size_MHz": 0.201, "highest_NQR_line_MHz": 0.155}, "H4": {"Vzz_1e21_V_per_m2": 3.25, "asymmetry": 0.17, "isotope": "2H", "quadrupole_coupling_size_MHz": 0.225, "highest_NQR_line_MHz": 0.178}, "N": {"Vzz_1e21_V_per_m2": -8.7, "asymmetry": 0.37, "Vzz_axis": "at 76° to the line to its nearest atom, an H", "isotope": "14N", "quadrupole_coupling_size_MHz": 4.3, "highest_NQR_line_MHz": 3.62}, "F1": {"Vzz_1e21_V_per_m2": 27.5, "asymmetry": 0.13}, "F2": {"Vzz_1e21_V_per_m2": 27.5, "asymmetry": 0.14}, "F3": {"Vzz_1e21_V_per_m2": 27.8, "asymmetry": 0.15}}}, "ground_state": {"method": "r²SCAN+rVV10", "program": "dft", "energy_above_hull_meV_per_atom": 311, "magnetic_order": "none"}, "notes_on_the_results": {"notes": ["By Löwdin's projections, N's p orbital along the axis of Vzz holds 1.72 electrons, and the two across it 1.27 each on average. These counts move charge from anions to cations, so they compare only between sites with like neighbours, and to about 0.03 electron. In our tests such counts followed large changes of a gradient, but not always those of about 10%.", "Where the asymmetry is near 1, Vzz's sign and axis say little.", "The remaining notes are on the crystal's structure and ground state.", "Its volume ends 7% smaller than in the measured structure from which it began. The calculation leaves out thermal and zero-point expansion."]}, "run_times": {"this_property": ["r²SCAN+rVV10 single point with electric field gradients (56 atoms, 70 k-points): 56 s on 16 vCPUs (Intel Xeon).", "r²SCAN+rVV10 single point (56 atoms, 70 k-points): 69 s on 16 vCPUs (Intel Xeon).", "Together these used 33 vCPU-minutes."]}}